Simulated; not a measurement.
{"formula": "La3PS2", "space_group": "P-3m1", "property": "band gap", "method": {"name": "HSE06, without phonons or spin–orbit coupling", "program": "dft", "known_error": "In our tests HSE06 closed several narrow gaps, of up to 0.3 eV, and an optical one of 0.75 eV. A zero can also be false where the real crystal has a lower symmetry."}, "notes": ["The calculation keeps the crystal's symmetry, so it could miss a gap that needs orbitals or charges to order, or atoms to pair."], "caution": "The crystal's structure or ground state is in some doubt; see the notes after the results.", "structure": {"cell": {"a": 4.196, "c": 10.247}, "sites": [["La", "1a", 0, 0, 0], ["La", "2d", "1/3", "2/3", 0.3349], ["P", "1b", 0, 0, 0.5], ["S", "2d", "1/3", "2/3", 0.8368]], "relaxed_in": "r²SCAN+rVV10", "starting_structure": "a calculated one from the Open Quantum Materials Database"}, "values": {"band_gap_eV": 0.0}, "ground_state": {"method": "r²SCAN+rVV10", "program": "dft", "energy_above_hull_meV_per_atom": 13, "band_gap_eV": 0.0, "magnetic_order": "none"}, "notes_on_the_results": {"notes": ["The remaining notes are on the crystal's structure and ground state.", "The crystal lies 13 meV per atom above another structure of this formula, one from Alexandria in space group Immm."]}, "run_times": {"this_property": ["HSE06 single point with band energies (6 atoms, 144 k-points, bands at 7 k-points): 23 s on 16 vCPUs (AMD EPYC)."]}}